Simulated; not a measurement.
{"formula": "MnAg3Au4", "space_group": "I4/mmm", "property": "orbital make-up of the electronic states", "method": {"name": "r²SCAN, with Löwdin's projections of the states", "program": "our DFT code", "known_error": "In our tests on 61 crystals, our DFT code and VASP agreed within 0.05 eV on a centre and 1 point on a share nine times in ten, but another choice of orbitals often changes a share by 10 to 60% of itself, and typically moves a centre by 0.1 eV, or by 0.3 for an early metal's d and 0.7 for a metal's p."}, "notes": ["Our DFT code projects the states on free atoms' orbitals, made orthogonal by Löwdin's method, and our own script averages over energy, so counts and shares are approximate.", "A shell's centre is the mean energy of the middle 80% of its filled states, over all its element's atoms, and its marks are the means around their 10% and 90% points. Its count includes its share of the bonds, so a formally empty shell has one too.", "Energies are from the Fermi level, and states are counted down to −12 eV. A shell may have gaps between its marks, so its centre is a mean and needn't be a level. Weight in a distant band can pull a mark far out, and the centre too.", "Densities of states are of both spins, and are converged to about 5%, except beside narrow peaks and in dips. Those at the Fermi level are averaged over about 0.1 eV, so beside a steep edge they take in its tail.", "These states are calculated without spin–orbit coupling, which would split Au 5d.", "The remaining notes are on the crystal's structure and ground state.", "r²SCAN can give a metal moments that are too large, or that the real one lacks, and can choose the wrong order."], "caution": "Some of these results are doubtful; see the notes after them.", "structure": {"cell": {"a": 4.117, "c": 16.193}, "sites": [["Mn", "2a", 0, 0, 0], ["Ag", "2b", 0, 0, 0.5], ["Ag", "4e", 0, 0, 0.2511], ["Au", "8g", 0, 0.5, 0.1215]], "relaxed_in": "r²SCAN", "starting_structure": "a calculated one from the Alexandria database"}, "values": {"filled_shells": {"Mn 3d": {"electrons_per_atom": 5.4, "centre_eV": -3.66, "lower_mark_eV": -5.6, "upper_mark_eV": -2.2}, "Ag 4d": {"electrons_per_atom": 9.9, "centre_eV": -4.74, "lower_mark_eV": -6.4, "upper_mark_eV": -3.1}, "Au 5d": {"electrons_per_atom": 9.8, "centre_eV": -4.58, "lower_mark_eV": -6.4, "upper_mark_eV": -2.8}}, "states_at_the_fermi_level_per_eV_per_atom": 0.28, "mean_states_per_eV_per_atom_in_ranges_from_the_fermi_level": {"−1.5 to 0 eV": 0.27, "−0.3 to 0 eV": 0.3, "0 to 0.3 eV": 0.27, "0 to 1.5 eV": 0.38}, "shares_at_the_fermi_level_percent": {"Au 5d": 14, "Mn 3d": 12, "Ag 4d": 5, "the rest": 69}, "states_at_the_fermi_level_per_eV_per_atom_of_its_element": {"Mn 3d": 0.26, "Ag 4d": 0.04, "Au 5d": 0.08}}, "ground_state": {"method": "r²SCAN", "program": "our DFT code", "energy_above_hull_meV_per_atom": 23, "magnetic_order": "ferromagnetic"}, "notes_on_the_results": {"notes": ["Within 1.5 eV of the Fermi level the density of states, per eV and atom and averaged over about 0.1 eV, is highest (0.56) at +1.30 eV. Within 1.5 eV of the Fermi level it is lowest (0.25) at +0.35 eV.", "The rest of the states lies in shells that aren't named, such as most elements' outer s, or in no orbital, as between the atoms. At the Fermi level it is so large that the named shells are a poor description. Most metals' empty p shells aren't projected on, so their neighbours' counts and shares take in part of that weight."]}, "run_times": {"this_property": ["Our DFT code, r²SCAN single point with density of states (8 atoms, 9×9×9 k-mesh, 17×17×17 k-mesh for the density of states, spin-polarised): 59 s on 16 vCPUs (AMD EPYC)."]}}